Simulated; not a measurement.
{"formula": "BaAuF6", "space_group": "P-1", "property": "refractive index and optical absorption", "method": {"name": "r²SCAN by independent particles, moved to HSE06's gap, without excitons, local fields, phonons or spin–orbit coupling", "program": "dft", "known_error": "We have no test on magnets, and in our tests on 54 other crystals with direct gaps over 1.2 eV, it missed the refractive index measured below the gap by 3% on average."}, "notes": ["Spin–orbit coupling, which is left out, narrows the band gap by an estimated 0.07 eV, and may move the onsets by as much.", "The onsets share the error of HSE06's gap. We have no test on such magnets, and in our tests on 44 magnetic insulators of 3d metals HSE06 missed the measured gap by 0.7 eV on average.", "The remaining notes are on the crystal's structure and ground state.", "r²SCAN can choose the wrong magnetic order, or give one to a crystal that really has none."], "caution": "Some of these results are doubtful; see the notes after them.", "values": {"refractive_index_at_long_wavelengths": 1.8, "electronic_permittivity": 3.26, "refractive_index_at_589_nm": 1.91, "refractive_index_at_589_nm_by_polarisation": {"at 40° from b": 1.77, "nearly perpendicular to the bc plane": 1.81, "at 46° from c": 2.11}, "birefringence_at_long_wavelengths": 0.183, "birefringence_at_589_nm": 0.34, "abbe_number": null, "onset_of_direct_absorption_at_1_per_μm_eV": 2.65, "onset_above_band_gap_eV": 0.05, "onset_of_direct_absorption_at_10_per_μm_eV": 2.65, "direct_absorption_at_589_nm_per_μm": 0, "efficiency_of_an_ideal_solar_cell_0.5_μm_thick_by_direct_absorption_percent": 5.0}, "structure": {"cell": {"a": 4.682, "b": 5.036, "c": 5.121, "alpha": 95.9, "beta": 98.36, "gamma": 98.04}, "sites": [["Ba", "1a", 0, 0, 0], ["Au", "1h", 0.5, 0.5, 0.5], ["F", "2i", 0.1544, 0.5599, 0.2688], ["F", "2i", 0.269, 0.1653, 0.5564], ["F", "2i", 0.4367, 0.7462, 0.851]], "relaxed_in": "r²SCAN", "starting_structure": "a calculated one from the Open Quantum Materials Database"}, "ground_state": {"method": "r²SCAN", "program": "dft", "energy_above_hull_meV_per_atom": 22, "magnetic_order": "antiferromagnetic"}, "notes_on_the_results": {"notes": ["Every transition is moved up by 1.37 eV, which makes the least direct gap 2.65 eV, as in HSE06. The band gap in HSE06 is 2.60 eV, and without phonons nothing is absorbed between the two.", "The transition across r²SCAN's least direct gap is weak: its Kane energy 2|p|²/m is 0.04 eV, as a mean over polarisations. No transition at that point up to 3.0 eV higher has a mean Kane energy of 1 eV. But absorption is strong just above that gap, so the transition across the least direct gap doesn't describe the edge.", "The polarisations' onsets lie close together: their spread, from where one reaches 1 per μm to where all do, is 0.01 eV.", "Up to 10 eV, the mean ε₂, smoothed, has peaks of 4.6 at 4.8 eV, 2.0 at 6.2 eV and 5.7 at 7.4 eV.", "The mean index rises by 0.3086 from 656 to 486 nm, for an Abbe number of 2.9, which doesn't count, since the crystal absorbs at or near those wavelengths.", "Sunlight (AM1.5G) offers 5.0 mA/cm² above the band gap of 2.60 eV, of which a film 500 nm thick on a mirror, with no reflection at its front, absorbs 2.4. With only the radiative loss of a perfect absorber with that gap, a film's efficiency would be 5.0%. That is as uncertain as the absorption near the edge.", "The shift exceeds the gap that it corrects, so the strength of the absorption near the edge is uncertain. Where that absorption is strong, the index is uncertain too, even at long wavelengths. In a magnet one shift for all transitions is crude, and those within an ion's own shell, which colour many such crystals, are missing. If p, d or f levels of Au form a band edge, spin–orbit coupling mixes them, which can brighten a weak or forbidden transition, though not one that parity forbids.", "The remaining notes are on the crystal's structure and ground state.", "Without a U, the gap in r²SCAN of a compound with moments on an open d shell can be several times too narrow."]}, "run_times": {"this_property": ["HSE06 single point with band energies (16 atoms, 32 k-points, bands at 11 k-points, spin-polarised): 61 s on 16 vCPUs (AMD EPYC).", "r²SCAN single point with independent-particle optics, 2 runs (16 atoms, 180 k-points, spin-polarised): 50 s (1 k-point for the optics, 32 empty bands) and 28 min (60 empty bands) on 16 vCPUs (AMD EPYC).", "Together these used 7.9 vCPU-hours."]}}